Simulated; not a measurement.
{"series": "S replaced by F (1/2 for each (1×1) cell), on bare (0001) faces of the class: layered", "what_changes": "the material, and with it the slab's cell and thickness", "about": "These values are gathered from the members' own records, and the series may have further members that aren't given here. A pair of members is compared in the methods that have both. The methods disagree on it if two put it in opposite orders, each by more than any stated margin, and it's otherwise too close to tell if one is within that margin. Signs are counted likewise. A percentage is null where the mean size is within the margin. Agreement between methods doesn't show that they're right.", "quantities": [{"quantity": "the mean energy of S(surface) + HF(g) + 1/2 H₂(g) → F(surface) + H₂S(g), in eV", "methods_and_checks": ["r²SCAN+rVV10, on the lowest structures that a search on learned potentials and DFT's relaxations found. A mean or a change counts from the starting surface. RPBE, rev-vdW-DF2 and HSE06 are single points on the r²SCAN+rVV10 structures and lattice, and of those only rev-vdW-DF2 has dispersion. The cell keeps the untreated lattice, so a modified layer can be strained. Energies have no zero-point, thermal or spin–orbit terms, and none is a barrier. These values haven't been checked against measurements."], "members": [{"member": "a monolayer of MoS₂, at 5.7 per nm²", "note": "Back bonds broken in the cell, besides those of the atoms that were exchanged: 8. Added atoms that lie beneath a neighbour: 0. New bonds among the surface's own atoms: 8 Mo–S. Its top atoms all lie about 1.7 Å to the side of the S atoms' starting places, and its shortest Mo–Mo distance is 2.70 Å, against 3.17 at first, so this is another phase of the sheet.", "r²SCAN+rVV10": 1.51, "RPBE": 1.51, "rev-vdW-DF2": 1.77, "HSE06": 1.67}, {"member": "a monolayer of WS₂, at 5.7 per nm²", "note": "Back bonds broken in the cell, besides those of the atoms that were exchanged: 8. Added atoms that lie beneath a neighbour: 0. New bonds among the surface's own atoms: 8 W–S. Its top atoms all lie about 1.7 Å to the side of the S atoms' starting places, and its shortest W–W distance is 2.69 Å, against 3.17 at first, so this is another phase of the sheet.", "r²SCAN+rVV10": 1.9, "RPBE": 1.91, "rev-vdW-DF2": 2.13, "HSE06": 2.11}], "agreement": {"margin": 0.03, "all methods": {"on_each_member's_sign": {"agree": 2, "disagree": 0}, "on_each_pair's_order": {"agree": 1, "disagree": 0}}, "RPBE against r²SCAN+rVV10": {"on_each_member's_sign": {"agree": 2, "disagree": 0}, "on_each_pair's_order": {"agree": 1, "disagree": 0}, "mean_difference": 0.005, "mean_absolute_difference_as_percent_of_the_mean_size": 0.3, "mean_absolute_difference_in_changes_between_members_as_percent_of_their_mean_size": 2.6}, "rev-vdW-DF2 against r²SCAN+rVV10": {"on_each_member's_sign": {"agree": 2, "disagree": 0}, "on_each_pair's_order": {"agree": 1, "disagree": 0}, "mean_difference": 0.245, "mean_absolute_difference_as_percent_of_the_mean_size": 14.4, "mean_absolute_difference_in_changes_between_members_as_percent_of_their_mean_size": 7.7}, "HSE06 against r²SCAN+rVV10": {"on_each_member's_sign": {"agree": 2, "disagree": 0}, "on_each_pair's_order": {"agree": 1, "disagree": 0}, "mean_difference": 0.185, "mean_absolute_difference_as_percent_of_the_mean_size": 10.9, "mean_absolute_difference_in_changes_between_members_as_percent_of_their_mean_size": 12.8}}}, {"quantity": "the rise of the vacuum level over the slab's inside, in eV", "methods_and_checks": ["r²SCAN+rVV10, on the lowest structures that a search on learned potentials and DFT's relaxations found. A mean or a change counts from the starting surface. RPBE, rev-vdW-DF2 and HSE06 are single points on the r²SCAN+rVV10 structures and lattice, and of those only rev-vdW-DF2 has dispersion. The cell keeps the untreated lattice, so a modified layer can be strained. Energies have no zero-point, thermal or spin–orbit terms, and none is a barrier. These values haven't been checked against measurements. A rebuilt layer's shift of levels depends on the structure that its search ended in, which all the methods share. In 76 such layers a second search moved it by a mean 22% (0.24 eV) in r²SCAN+rVV10, and by up to 2 eV, with a change of sign. It moved 78 plain overlayers' shifts by a mean 4%, and seven of those by 0.05 to 0.5 eV."], "members": [{"member": "a monolayer of MoS₂, at 5.7 per nm²", "note": "Its top atoms all lie about 1.7 Å to the side of the S atoms' starting places, and its shortest Mo–Mo distance is 2.70 Å, against 3.17 at first, so this is another phase of the sheet.", "r²SCAN+rVV10": -0.22, "RPBE": -0.19, "rev-vdW-DF2": -0.2, "HSE06": -0.24}, {"member": "a monolayer of WS₂, at 5.7 per nm²", "note": "Its top atoms all lie about 1.7 Å to the side of the S atoms' starting places, and its shortest W–W distance is 2.69 Å, against 3.17 at first, so this is another phase of the sheet.", "r²SCAN+rVV10": -0.28, "RPBE": -0.25, "rev-vdW-DF2": -0.26, "HSE06": -0.29}], "agreement": {"margin": 0.03, "all methods": {"on_each_member's_sign": {"agree": 2, "disagree": 0}, "on_each_pair's_order": {"agree": 1, "disagree": 0}}, "RPBE against r²SCAN+rVV10": {"on_each_member's_sign": {"agree": 2, "disagree": 0}, "on_each_pair's_order": {"agree": 1, "disagree": 0}, "mean_difference": 0.03, "mean_absolute_difference_as_percent_of_the_mean_size": 12.0, "mean_absolute_difference_in_changes_between_members_as_percent_of_their_mean_size": 0.0}, "rev-vdW-DF2 against r²SCAN+rVV10": {"on_each_member's_sign": {"agree": 2, "disagree": 0}, "on_each_pair's_order": {"agree": 1, "disagree": 0}, "mean_difference": 0.02, "mean_absolute_difference_as_percent_of_the_mean_size": 8.0, "mean_absolute_difference_in_changes_between_members_as_percent_of_their_mean_size": 0.0}, "HSE06 against r²SCAN+rVV10": {"on_each_member's_sign": {"agree": 2, "disagree": 0}, "on_each_pair's_order": {"agree": 1, "disagree": 0}, "mean_difference": -0.015, "mean_absolute_difference_as_percent_of_the_mean_size": 6.0, "mean_absolute_difference_in_changes_between_members_as_percent_of_their_mean_size": 16.7}}}]}